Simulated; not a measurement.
{"material": "amorphous Hf₀.₇Ga₀.₃O₁.₃₅N₀.₃₄ on 4H-SiC", "family": "amorphous insulators on GaN and silicon carbide", "design": {"channel": "4H-SiC", "host": "Hf", "guest": "Ga", "share": 0.3, "nitrogen": 0.2}, "what": "one cell of amorphous Hf₀.₇Ga₀.₃O₁.₃₅N₀.₃₄", "formula": "Ga12Hf28N14O53", "method": "Quenched from the melt with the learned potential PET-MAD, which also gave the vibrations, and relaxed with its cell in r²SCAN (our DFT code). The gap with vibrations is from one snapshot, so its difference from the gap at rest is noisy. A gap is at Γ. It passes over one filled level for every 20 anions, and up to as many empty ones that are spread over fewer than ten atoms. The optical permittivity is from r²SCAN in VASP.", "check_against_measurements": {"summary": "Barriers for holes were compared with 18 photoemission values from three groups, mostly of simple oxides on GaN. A change of insulator within one group's values was 0.63 eV off, against 1.03 eV for predicting no change, but among the metal oxides alone it was hardly better than predicting no change. Barriers for electrons failed the same check (1.6 eV off, no better than no change), and oxynitrides, the interface's own dipole and the other properties are unchecked.", "properties": {"barrier for holes": {"bar": "missed, with an error in a change of 0.63 eV, where 0.5 was allowed and predicting no change gives 1.03", "least_change_taken_as_resolved": "0.65 eV"}}, "failed": {"barrier for electrons": "an error in a change of 1.63 eV, against a bar of 0.50 and 1.60 for predicting no change"}}, "known_limit": "Against 12 measured cases on GaN and SiC, ten of this method's conduction edges were within about 0.8 eV, as often high as low. MgO's was about 3 eV too low, and that of an oxide of Al and Ti 1.5 eV too high. So a change in the barrier for electrons between insulators was no better than predicting none.", "caveats": ["By our own rule, a cell is partly crystallised if its cations' strongest Bragg peak is over half a perfect crystal's. Glassy ones have 0.15 to 0.4 of it, and some lie between.", "The hybrid's gaps of these glasses can miss those of real films by about 2 eV either way. Silica's is 9.9 eV against a measured 8.9 (Afanas'ev and Stesmans, 2000), and MgO's barriers on GaN are 2.3 eV for holes and 0.1 for electrons, against a measured 1.2 and 2.8 (Supardan and colleagues, 2019)."], "quench_ps": 13.8, "partly_crystallised": false, "density_g_cm3": 7.824, "optical_permittivity_zz": 4.206, "gap_ev": {"r2scan": 3.132, "hse06": 4.017, "dielectric_dependent_pbe0": 4.656, "dielectric_dependent_pbe0_with_vibrations": 4.531}, "cations": {"Ga": {"anions_around": 4.083, "median_bond_angstrom": 1.893}, "Hf": {"anions_around": 6.0, "median_bond_angstrom": 2.103}}, "largest_force_left_ev_angstrom": 0.052, "structure_from_learned_potential": {"lattice_angstrom": [[11.373, 0.0, 0.0], [0.0, 11.373, 0.0], [0.0, 0.0, 11.373]], "sites_fractional": [["O", 0.3858, 0.3897, 0.486], ["O", 0.4389, 0.5008, 0.2593], ["O", 0.0856, 0.5094, 0.3476], ["O", 0.1869, 0.7116, 0.1484], ["N", 0.0798, 0.2692, 0.7917], ["O", 0.4828, 0.8741, 0.3568], ["Hf", 0.7086, 0.0066, 0.1802], ["Hf", 0.0874, 0.4528, 0.9055], ["Hf", 0.4363, 0.2438, 0.5606], ["O", 0.4023, 0.2902, 0.974], ["Hf", 0.4933, 0.399, 0.8412], ["O", 0.265, 0.1805, 0.5804], ["N", 0.784, 0.5176, 0.1843], ["Hf", 0.0031, 0.1007, 0.8134], ["Hf", 0.1343, 0.5885, 0.5275], ["O", 0.0651, 0.1106, 0.987], ["Ga", 0.6919, 0.9941, 0.8681], ["Hf", 0.703, 0.2111, 0.7018], ["O", 0.8699, 0.7096, 0.7814], ["O", 0.716, 0.8588, 0.2712], ["Ga", 0.8922, 0.1518, 0.4377], ["Ga", 0.1455, 0.7464, 0.9946], ["Hf", 0.602, 0.7543, 0.3989], ["O", 0.0208, 0.7174, 0.5777], ["N", 0.3649, 0.2846, 0.2383], ["N", 0.838, 0.2738, 0.0413], ["Hf", 0.4115, 0.1228, 0.2645], ["O", 0.6207, 0.6553, 0.2515], ["O", 0.0035, 0.81, 0.9852], ["N", 0.894, 0.3231, 0.4804], ["Ga", 0.6945, 0.3236, 0.9845], ["O", 0.766, 0.3831, 0.6947], ["O", 0.284, 0.5787, 0.4279], ["O", 0.6018, 0.3064, 0.5897], ["Hf", 0.0679, 0.9053, 0.5463], ["N", 0.0298, 0.0682, 0.4767], ["Ga", 0.8927, 0.4025, 0.1335], ["N", 0.6796, 0.4829, 0.9084], ["O", 0.8437, 0.0059, 0.0695], ["Ga", 0.1733, 0.1376, 0.4464], ["N", 0.952, 0.4801, 0.8081], ["O", 0.2338, 0.8704, 0.9338], ["O", 0.3664, 0.0675, 0.0941], ["Hf", 0.7308, 0.4204, 0.5159], ["Hf", 0.3975, 0.9516, 0.4845], ["Ga", 0.7483, 0.9812, 0.5789], ["Ga", 0.635, 0.1664, 0.3878], ["O", 0.6824, 0.6562, 0.6737], ["O", 0.0184, 0.4922, 0.0685], ["O", 0.6685, 0.8432, 0.5545], ["Hf", 0.8375, 0.723, 0.5841], ["O", 0.2824, 0.0393, 0.3711], ["Hf", 0.2101, 0.0137, 0.0294], ["Hf", 0.396, 0.4116, 0.1069], ["O", 0.1684, 0.618, 0.9045], ["O", 0.8435, 0.1035, 0.2733], ["O", 0.7684, 0.7236, 0.0475], ["O", 0.2326, 0.4694, 0.1628], ["N", 0.7442, 0.1243, 0.5071], ["O", 0.888, 0.8995, 0.5957], ["O", 0.5984, 0.5417, 0.4562], ["O", 0.3394, 0.0599, 0.8609], ["Hf", 0.6102, 0.4742, 0.2694], ["Ga", 0.1026, 0.8204, 0.2453], ["O", 0.111, 0.9855, 0.7419], ["O", 0.5839, 0.3914, 0.1087], ["O", 0.1267, 0.9583, 0.1656], ["O", 0.4765, 0.7314, 0.5364], ["Hf", 0.2973, 0.9216, 0.7567], ["O", 0.8582, 0.9858, 0.849], ["Ga", 0.1015, 0.5727, 0.1898], ["Hf", 0.3295, 0.6032, 0.8114], ["O", 0.8788, 0.1887, 0.7158], ["O", 0.7897, 0.699, 0.4139], ["Hf", 0.4248, 0.5622, 0.5453], ["O", 0.2638, 0.6218, 0.6445], ["N", 0.1132, 0.422, 0.5935], ["O", 0.6088, 0.0243, 0.0031], ["O", 0.3952, 0.7713, 0.7956], ["Hf", 0.218, 0.3157, 0.696], ["O", 0.1625, 0.2862, 0.3812], ["N", 0.6103, 0.2388, 0.8646], ["Hf", 0.8538, 0.8163, 0.914], ["O", 0.9816, 0.3007, 0.2276], ["Hf", 0.4694, 0.1325, 0.9516], ["O", 0.4036, 0.2817, 0.7326], ["O", 0.9809, 0.7044, 0.2277], ["O", 0.4185, 0.5208, 0.9552], ["O", 0.668, 0.3357, 0.367], ["O", 0.2471, 0.9033, 0.5845], ["Hf", 0.2783, 0.4167, 0.3342], ["Hf", 0.9574, 0.3594, 0.6698], ["Hf", 0.7892, 0.5455, 0.7743], ["Ga", 0.7123, 0.5699, 0.0404], ["O", 0.2492, 0.4353, 0.8221], ["Ga", 0.0157, 0.3613, 0.3785], ["N", 0.4831, 0.1126, 0.4531], ["O", 0.116, 0.8254, 0.4001], ["O", 0.4537, 0.9404, 0.662], ["O", 0.6639, 0.0395, 0.7157], ["O", 0.8564, 0.5395, 0.5854], ["Hf", 0.557, 0.7842, 0.7017], ["Hf", 0.9332, 0.148, 0.1231], ["O", 0.6637, 0.836, 0.8377], ["Hf", 0.808, 0.7017, 0.2344], ["N", 0.4687, 0.5284, 0.7173], ["N", 0.5893, 0.1219, 0.2348]]}, "structure_after_r2scan": {"lattice_angstrom": [[11.57, 0.195, 0.094], [0.195, 11.185, -0.224], [0.094, -0.224, 11.289]], "sites_fractional": [["O", 0.3874, 0.3893, 0.4806], ["O", 0.4369, 0.5101, 0.2615], ["O", 0.0762, 0.5078, 0.3514], ["O", 0.1805, 0.7097, 0.1442], ["N", 0.079, 0.2654, 0.7965], ["O", 0.4923, 0.8694, 0.367], ["Hf", 0.7377, 0.9918, 0.2306], ["Hf", 0.0864, 0.4475, 0.9087], ["Hf", 0.4461, 0.2529, 0.5659], ["O", 0.4094, 0.302, 0.9718], ["Hf", 0.5021, 0.4089, 0.8441], ["O", 0.279, 0.1769, 0.5726], ["N", 0.783, 0.5076, 0.1847], ["Hf", 0.995, 0.1006, 0.8075], ["Hf", 0.1252, 0.5797, 0.5355], ["O", 0.0544, 0.1047, 0.9817], ["Ga", 0.6828, 0.007, 0.8514], ["Hf", 0.7106, 0.2234, 0.6861], ["O", 0.8591, 0.721, 0.7872], ["O", 0.7369, 0.8391, 0.3184], ["Ga", 0.9006, 0.1558, 0.445], ["Ga", 0.1356, 0.7497, 0.9937], ["Hf", 0.6013, 0.7384, 0.4097], ["O", 0.0257, 0.7262, 0.5835], ["N", 0.3802, 0.2858, 0.2348], ["N", 0.8345, 0.2642, 0.0323], ["Hf", 0.4241, 0.1185, 0.2465], ["O", 0.6232, 0.6536, 0.2429], ["O", 0.9948, 0.8153, 0.9834], ["N", 0.897, 0.3309, 0.4775], ["Ga", 0.6924, 0.3236, 0.9821], ["O", 0.769, 0.3995, 0.6867], ["O", 0.2702, 0.5754, 0.4318], ["O", 0.6067, 0.3202, 0.5817], ["Hf", 0.0702, 0.91, 0.5492], ["N", 0.0398, 0.0799, 0.4897], ["Ga", 0.893, 0.3945, 0.1249], ["N", 0.6739, 0.4949, 0.9179], ["O", 0.821, 0.9864, 0.0766], ["Ga", 0.1818, 0.1357, 0.4417], ["N", 0.9462, 0.4751, 0.8232], ["O", 0.2291, 0.8629, 0.9294], ["O", 0.3592, 0.0775, 0.0778], ["Hf", 0.7406, 0.4576, 0.5152], ["Hf", 0.403, 0.9643, 0.4865], ["Ga", 0.7445, 0.9775, 0.5647], ["Ga", 0.6369, 0.1812, 0.3891], ["O", 0.686, 0.6345, 0.6644], ["O", 0.0206, 0.4851, 0.0754], ["O", 0.6739, 0.8311, 0.5604], ["Hf", 0.8479, 0.7217, 0.5999], ["O", 0.2978, 0.0423, 0.3583], ["Hf", 0.2093, 0.0178, 0.0213], ["Hf", 0.3971, 0.4254, 0.1069], ["O", 0.1586, 0.6147, 0.9029], ["O", 0.8713, 0.0899, 0.2795], ["O", 0.7725, 0.7287, 0.0655], ["O", 0.2321, 0.4666, 0.1672], ["N", 0.7498, 0.1213, 0.494], ["O", 0.8869, 0.9008, 0.5814], ["O", 0.5811, 0.5481, 0.4511], ["O", 0.2982, 0.0648, 0.851], ["Hf", 0.6067, 0.4703, 0.2694], ["Ga", 0.1026, 0.8282, 0.2433], ["O", 0.099, 0.9726, 0.7367], ["O", 0.5821, 0.3904, 0.1062], ["O", 0.1223, 0.962, 0.1582], ["O", 0.4733, 0.732, 0.5465], ["Hf", 0.292, 0.9129, 0.7508], ["O", 0.8479, 0.0002, 0.8527], ["Ga", 0.1008, 0.5723, 0.1954], ["Hf", 0.3203, 0.6022, 0.8145], ["O", 0.8828, 0.1964, 0.7059], ["O", 0.7854, 0.6384, 0.4295], ["Hf", 0.41, 0.5655, 0.5445], ["O", 0.2539, 0.6292, 0.6503], ["N", 0.1234, 0.4124, 0.6033], ["O", 0.5706, 0.0404, 0.9583], ["O", 0.3994, 0.7652, 0.7943], ["Hf", 0.2201, 0.2998, 0.7055], ["O", 0.163, 0.2814, 0.3708], ["N", 0.6188, 0.2529, 0.8483], ["Hf", 0.8415, 0.8346, 0.9359], ["O", 0.9817, 0.287, 0.2151], ["Hf", 0.4481, 0.1448, 0.9018], ["O", 0.4134, 0.2548, 0.7455], ["O", 0.9823, 0.7079, 0.2364], ["O", 0.4172, 0.5346, 0.9578], ["O", 0.6804, 0.3451, 0.3688], ["O", 0.2516, 0.9109, 0.5771], ["Hf", 0.2791, 0.4085, 0.3346], ["Hf", 0.9618, 0.3641, 0.6669], ["Hf", 0.7908, 0.551, 0.7914], ["Ga", 0.6985, 0.583, 0.0578], ["O", 0.2516, 0.4277, 0.8271], ["Ga", 0.0144, 0.355, 0.3665], ["N", 0.4932, 0.1193, 0.4539], ["O", 0.1194, 0.8337, 0.3971], ["O", 0.4517, 0.9441, 0.6716], ["O", 0.665, 0.0493, 0.6985], ["O", 0.894, 0.5409, 0.5985], ["Hf", 0.5572, 0.7812, 0.7057], ["Hf", 0.9275, 0.137, 0.1128], ["O", 0.6627, 0.8403, 0.8345], ["Hf", 0.817, 0.6812, 0.2528], ["N", 0.4522, 0.5144, 0.7115], ["N", 0.6057, 0.1074, 0.237]]}, "run_times": ["r²SCAN and HSE06 on the channel's crystal in our DFT code (8 atoms): 8 s on 16 vCPUs (Intel Xeon).", "melt, quench and vibrations of the glass with PET-MAD, 6 runs (107 atoms): 1,908 to 2,082 s each on 4 vCPUs (AMD EPYC).", "r²SCAN relaxation of the glass in our DFT code, 6 runs (107 atoms): 168 to 627 s each on 16 vCPUs (AMD EPYC, Intel Xeon).", "levels of the glass in our DFT code, once with HSE06 and twice with dielectric-dependent PBE0, 6 runs (107 atoms): 485 to 1,202 s each on 16 vCPUs (AMD EPYC, Intel Xeon).", "melt and quench of the insulator on the channel with PET-MAD, 10 runs (278 atoms): 1,210 to 4,407 s each on 16 vCPUs (AMD EPYC).", "r²SCAN relaxation of the stack in our DFT code, 10 runs (374 atoms): 203 to 678 s each on 16 vCPUs (AMD EPYC, Intel Xeon)."]}